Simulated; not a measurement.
{"formula": "Na5AlO4", "space_group": "Pbca", "property": "refractive index and optical absorption", "method": {"name": "r²SCAN by independent particles, moved to HSE06's gap, without excitons, local fields, phonons or spin–orbit coupling", "program": "dft", "known_error": "In our tests on 54 crystals with direct gaps over 1.2 eV, it missed the refractive index measured below the gap by 3% on average, while Abbe numbers were about a quarter too high, and absorption near the edge was often only half the measured."}, "notes": ["The remaining notes are on the crystal's structure and ground state.", "The gap in r²SCAN is typically 20 to 30% too narrow, by our tests."], "caution": "The crystal's structure or ground state is in some doubt; see the notes after the results.", "structure": {"cell": {"a": 5.873, "b": 17.803, "c": 10.083}, "sites": [["Na", "8c", 0.0807, 0.1381, 0.199], ["Na", "8c", 0.0865, 0.5016, 0.1618], ["Na", "8c", 0.0868, 0.0645, 0.9399], ["Na", "8c", 0.1069, 0.7501, 0.0839], ["Na", "8c", 0.1091, 0.6727, 0.8277], ["Al", "8c", 0.1766, 0.1242, 0.4608], ["O", "8c", 0.1239, 0.6197, 0.0474], ["O", "8c", 0.198, 0.5484, 0.3735], ["O", "8c", 0.238, 0.6262, 0.6307], ["O", "8c", 0.2355, 0.7086, 0.3779]], "relaxed_in": "r²SCAN", "starting_structure": "a measured one from the Crystallography Open Database"}, "values": {"refractive_index_at_long_wavelengths": 1.57, "electronic_permittivity": 2.46, "refractive_index_at_589_nm": 1.6, "refractive_index_at_589_nm_by_polarisation": {"along a": 1.6, "along b": 1.59, "along c": 1.6}, "birefringence_at_long_wavelengths": 0.014, "birefringence_at_589_nm": 0.015, "abbe_number": 31, "onset_of_direct_absorption_at_1_per_μm_eV": 4.6, "onset_above_band_gap_eV": 0.43, "onset_of_direct_absorption_at_10_per_μm_eV": 5.05, "direct_absorption_at_589_nm_per_μm": 0, "efficiency_of_an_ideal_solar_cell_0.5_μm_thick_by_direct_absorption_percent": 0.0}, "ground_state": {"method": "r²SCAN", "program": "dft", "energy_above_hull_meV_per_atom": 0, "magnetic_order": "none"}, "notes_on_the_results": {"notes": ["Every transition is moved up by 0.94 eV, which makes the least direct gap 4.18 eV, as in HSE06. That is also its band gap, to within 0.02 eV.", "The transition across r²SCAN's least direct gap, at Γ, is forbidden or nearly so: its Kane energy 2|p|²/m is under 0.01 eV. The first transition at that point whose mean Kane energy is 1 eV or more lies 0.50 eV higher.", "Direct absorption that is under 1 per μm, but can still matter in a thick piece, begins at the least direct gap of 4.18 eV.", "Some polarisation reaches 1 per μm at 4.52 eV, and at 4.66 eV all of them do, a spread of 0.14 eV. By axis, it is first reached at 4.66 eV along a, 4.52 eV along b and 4.62 eV along c.", "Up to 11 eV, the mean ε₂, smoothed by 0.1 eV, has peaks of 1.8 at 9.5 eV and 2.0 at 10.3 eV.", "The onsets share the error of HSE06's gap. In our tests on crystals other than halides to which it gave 4 to 6 eV, HSE06 missed 14 measured band gaps by 0.4 eV on average, nearly always too narrow, and 28 edges of absorption by as much, either way.", "The remaining notes are on the crystal's structure and ground state.", "Learned potentials relaxed some other structures of this formula and put them higher, and DFT didn't calculate them, so one may still be lower."]}, "run_times": {"this_property": ["HSE06 single point with band energies (80 atoms, 6 k-points, bands at 6 k-points): 63 s on 32 vCPUs (Intel Xeon).", "r²SCAN single point with independent-particle optics (80 atoms, 24 k-points, 12-point k-mesh for the optics, 517 bands, k·p interpolation between the k-points): 3.6 min on 16 vCPUs (Intel Xeon).", "r²SCAN single point with independent-particle optics (80 atoms, 24 k-points, 1 k-point for the optics, 122 empty bands): 81 s on 16 vCPUs (Intel Xeon).", "Together these used 1.9 vCPU-hours."]}}